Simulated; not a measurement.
{"material": "amorphous SiO₂/largely crystalline HfO₂ with an oxide layer of V, at 10.9×10¹⁴ cations/cm²", "family": "thinner and thicker dipole layers between amorphous silica and largely crystalline hafnia", "design": {"dopant": "V", "codopant": null, "share": 50, "cations": 12}, "added_cations_1e14_per_cm2": {"V": 10.88}, "method": "Learned potentials made this structure. NEP89 quenched the two films, and PET-MAD relaxed them, and then, with every mass set to 25 u, melted the middle of the stack at 5000 K, held it at 3200 K for 4.5 ps, cooled it to 1400 K in 9 ps and then to 100 K, and relaxed it. r²SCAN at 500 eV (PAW, Γ point, dipole correction) then relaxed it for up to 12 steps, towards 0.12 eV/Å. Atoms tagged 0 stayed where the potentials put them, and those tagged 2 moved as one body. The undoped stacks' and crystalline oxides' values were calculated beforehand in the DFT code, with the same PAW files. A threshold shift is the vacuum step of a blank, which is the same stack with a layer of HfO₂, less this stack's. Each film's order is measured by the strongest Bragg peak of its outermost 12 cations, which is 1 in a perfect crystal. With only that many atoms, even a glass has a sizeable peak by chance. They are mostly atoms that are held during the melt, so either film can be less ordered nearer the layer. A cell counts only if a chain of bonds to oxygen joins the silica to the hafnia. By our own rule, a bond is within 1.25 times the sum of two covalent radii, or 3.1 Å for Ag, Cd, Hg, Tl, Pb, Bi and Po. This test wasn't applied to the blank's cells, or to those of the check against measurements. The blank's layer has as many cations as this one. What HSE06 adds to the blank is taken from a blank with eight.", "check_against_measurements": "At this dose the method failed its check. With La, Al and Y, mean shifts from the blank were 0.37 V off, where predicting no shift gives 0.29, though the three came out in the measured order. From the stack with no layer, which wasn't the check's zero, they were 0.20 V off. The measured values were interpolated or scaled from other doses, and the other elements and quantities are unchecked at this one. No measured shift was compared for V.", "limits": "There is no silicon channel, gate metal or fixed charge, and the layer was put at the interface by hand. The potentials have no explicit long-range electrostatics. PET-MAD's energies favour large dipoles more than r²SCAN's do, so it probably exaggerates differences between layers. The slab's free faces can set its gap. The melt's height is fixed by an assumed volume for each oxide, which the added thickness mostly repeats.", "zero_of_the_shifts": "The blank only adds HfO₂ to HfO₂, which should shift nothing, yet its vacuum step lies 0.41 ± 0.05 V from that of the stack with no layer, for an unknown cause. So the zero of these shifts is unsure by about that much, and those from the blank were mostly more negative than the measured ones.", "threshold_shift_of_all_cells_V": {"mean": -0.652, "standard_error": 0.079, "cells": 111, "mean_from_the_stack_with_no_layer": -0.259}, "r2SCAN": {"vacuum_step_hafnia_less_silica_eV": -1.327, "slab_gap_eV": 2.132, "highest_filled_state_shares": {"Si": 0.0, "O": 0.94, "Hf": 0.05, "V": 0.01}, "lowest_empty_state_shares": {"Si": 0.0, "O": 0.23, "Hf": 0.04, "V": 0.73}, "threshold_shift_V": -0.901, "largest_force_left_eV_per_angstrom": 0.082, "dopants": {"V": {"effective_coordination_number": 3.88, "oxygen_bond_angstrom": 1.719, "share_of_its_oxygens_on_Si": 0.05, "share_of_its_oxygens_on_Hf": 0.7}}, "strongest_Bragg_peak_of_the_outermost": {"Hf": 1.0, "Si": 0.7}, "fewest_bonds_to_cut_to_part_the_films": 2, "Si_O_Si_bridges": 47, "oxygens_on_one_Si": 2, "O_O_bonds": 0}, "structure_from_the_learned_potentials": {"cell_angstrom": [10.5, 10.5, 32.0], "elements": "Si O O O O O O Si O Si O O Si O Si Si O O O O O O O Si O Si Si Si O Si O O Si O Si O O O Si Si O O O O O O Si Si O O O O O O Si Si O O O O O Si Si O O O O Si O Si O Si O Hf Hf O Hf Hf Hf O O Hf Hf O O Hf Hf O Hf O O O O O O O Hf O Hf Hf O O O Hf O O O O O O Hf O O Hf O O O Hf O O O Hf O O O Hf O Hf O O O O O O O Hf Hf O Hf Hf O O O O V O O O V O V V O V O O O V O V O O O O O V O O O O O O O O O O O V O O V O O V V O", "tags": "000101010101000101100110101010011100000101101001111000110010110010111110122221212221221211212122211112212211221111111222222112211121212112212111111111111111111111111111111111111111111111", "positions_angstrom": [[4.192, 7.309, 6.35], [10.113, 2.678, 7.026], [5.676, 0.878, 5.228], [4.52, 4.459, 12.184], [7.445, 2.252, 6.734], [4.268, 7.124, 12.246], [2.158, 2.069, 6.505], [5.399, 8.209, 11.811], [2.629, 6.923, 6.123], [1.192, 2.836, 13.497], [1.363, 6.406, 8.451], [2.574, 5.624, 10.798], [7.486, 5.762, 8.685], [6.693, 7.176, 8.572], [5.198, 10.013, 6.048], [8.244, 0.345, 9.877], [8.448, 8.192, 6.484], [7.752, 5.631, 10.278], [9.196, 7.891, 11.295], [10.499, 6.681, 6.083], [5.989, 3.708, 5.361], [3.451, 2.814, 10.541], [1.201, 7.869, 10.49], [3.377, 1.341, 7.301], [0.56, 6.965, 12.861], [1.363, 6.176, 6.823], [0.229, 0.631, 11.755], [5.959, 2.256, 6.111], [5.351, 9.676, 12.464], [1.162, 3.162, 7.187], [6.44, 9.789, 7.069], [3.124, 8.85, 14.057], [1.319, 6.309, 10.045], [0.636, 9.646, 12.281], [8.837, 1.728, 7.331], [5.156, 6.067, 5.991], [8.263, 9.516, 8.887], [6.666, 4.734, 7.731], [5.213, 7.354, 9.189], [10.416, 5.526, 12.39], [4.788, 8.552, 5.444], [5.168, 1.847, 12.322], [4.929, 5.963, 9.978], [4.737, 2.256, 7.211], [6.854, 0.539, 10.719], [1.644, 3.34, 8.742], [6.424, 5.077, 6.137], [6.154, 0.565, 12.188], [9.321, 0.337, 11.058], [7.197, 0.609, 13.474], [0.572, 4.266, 13.114], [8.926, 6.031, 8.001], [8.643, 1.626, 8.939], [3.774, 10.405, 6.717], [3.996, 2.929, 12.049], [8.121, 6.656, 11.515], [4.245, 7.67, 7.948], [7.83, 5.786, 5.636], [5.166, 8.558, 10.238], [1.404, 4.589, 6.5], [7.97, 8.827, 18.976], [0.253, 8.157, 11.774], [8.938, 6.659, 6.491], [8.978, 0.225, 6.719], [2.722, 2.643, 12.998], [2.813, 1.052, 8.798], [0.112, 5.45, 10.746], [2.213, 2.183, 9.749], [1.166, 1.408, 10.686], [4.069, 5.773, 11.352], [6.803, 7.428, 12.039], [8.029, 9.513, 7.277], [4.292, 6.765, 22.401], [9.62, 1.617, 26.345], [4.372, 9.45, 25.244], [0.874, 8.012, 26.768], [6.121, 1.615, 26.345], [5.715, 3.786, 16.767], [9.62, 6.866, 26.344], [4.59, 9.469, 23.06], [2.622, 8.334, 24.951], [7.87, 9.453, 25.247], [2.622, 6.863, 26.341], [4.373, 4.386, 23.157], [0.868, 5.571, 26.71], [0.871, 4.2, 25.242], [9.529, 5.527, 22.645], [7.866, 5.573, 26.717], [2.769, 1.484, 22.878], [1.016, 8.039, 17.542], [7.872, 2.766, 26.771], [2.347, 3.23, 21.858], [6.122, 3.086, 24.956], [2.841, 10.04, 18.371], [7.872, 8.015, 26.772], [4.37, 8.012, 26.77], [7.87, 4.203, 25.245], [1.581, 7.16, 22.228], [2.82, 4.022, 19.006], [6.177, 0.551, 22.594], [7.897, 9.778, 23.126], [2.621, 3.083, 24.95], [4.369, 2.762, 26.77], [7.957, 8.366, 21.1], [7.866, 0.324, 26.72], [9.609, 0.364, 24.76], [6.388, 4.487, 20.778], [4.641, 1.711, 23.17], [0.874, 2.762, 26.769], [2.617, 0.359, 24.759], [2.74, 5.319, 22.378], [6.704, 7.306, 22.344], [1.275, 8.874, 20.216], [4.155, 0.506, 19.736], [0.815, 4.682, 23.088], [8.22, 1.059, 18.998], [0.231, 6.389, 19.627], [0.872, 9.45, 25.243], [9.62, 8.338, 24.956], [6.116, 0.363, 24.76], [0.868, 0.321, 26.712], [4.371, 4.201, 25.243], [2.618, 5.609, 24.758], [7.842, 1.696, 22.066], [1.284, 2.691, 15.095], [6.121, 6.864, 26.344], [6.115, 5.612, 24.758], [5.996, 5.476, 22.655], [0.776, 9.61, 23.032], [3.106, 5.264, 20.46], [4.372, 0.321, 26.715], [7.789, 10.304, 16.408], [6.122, 8.337, 24.956], [3.826, 7.877, 16.42], [9.609, 5.613, 24.759], [7.154, 2.61, 20.076], [9.475, 0.556, 22.518], [9.621, 3.088, 24.956], [2.621, 1.614, 26.342], [10.26, 2.091, 18.67], [4.371, 5.57, 26.714], [9.549, 9.612, 21.117], [7.817, 4.668, 23.16], [2.62, 0.255, 15.832], [2.437, 1.971, 16.168], [9.774, 2.988, 16.885], [5.319, 9.974, 15.216], [2.867, 0.531, 21.23], [3.873, 6.033, 16.182], [2.682, 5.627, 15.225], [0.58, 8.422, 21.804], [7.44, 10.211, 18.203], [0.965, 3.388, 19.726], [4.903, 8.328, 21.767], [1.648, 5.246, 17.753], [6.178, 2.789, 18.387], [10.247, 1.565, 20.734], [0.469, 6.384, 18.045], [4.149, 4.905, 17.649], [8.7, 4.254, 17.26], [5.801, 10.324, 18.408], [8.725, 3.575, 18.997], [3.899, 2.752, 16.112], [9.551, 5.777, 17.141], [0.166, 0.104, 18.264], [0.532, 3.002, 21.493], [1.668, 2.284, 17.626], [0.58, 1.873, 22.962], [5.272, 5.445, 15.465], [9.612, 3.955, 21.415], [3.921, 8.775, 20.562], [5.682, 1.426, 20.744], [7.63, 4.058, 15.986], [8.806, 5.653, 12.607], [3.685, 2.278, 19.17], [5.785, 7.037, 19.809], [6.27, 9.509, 21.141], [3.652, 9.313, 15.451], [8.278, 6.405, 20.36], [6.245, 1.95, 15.656], [1.315, 9.411, 18.584], [9.566, 7.483, 22.254], [0.203, 1.646, 13.008], [6.847, 5.828, 19.617], [6.712, 0.475, 15.182], [6.957, 5.259, 18.0]]}, "structure_after_r2SCAN": {"cell_angstrom": [10.5, 10.5, 32.0], "elements": "Si O O O O O O Si O Si O O Si O Si Si O O O O O O O Si O Si Si Si O Si O O Si O Si O O O Si Si O O O O O O Si Si O O O O O O Si Si O O O O O Si Si O O O O Si O Si O Si O Hf Hf O Hf Hf Hf O O Hf Hf O O Hf Hf O Hf O O O O O O O Hf O Hf Hf O O O Hf O O O O O O Hf O O Hf O O O Hf O O O Hf O O O Hf O Hf O O O O O O O Hf Hf O Hf Hf O O O O V O O O V O V V O V O O O V O V O O O O O V O O O O O O O O O O O V O O V O O V V O", "tags": "000101010101000101100110101010011100000101101001111000110010110010111110122221212221221211212122211112212211221111111222222112211121212112212111111111111111111111111111111111111111111111", "positions_angstrom": [[4.192, 7.309, 6.35], [10.113, 2.678, 7.026], [5.676, 0.878, 5.228], [4.477, 4.477, 12.205], [7.445, 2.252, 6.734], [4.239, 7.157, 12.254], [2.158, 2.069, 6.505], [5.403, 8.215, 11.826], [2.629, 6.923, 6.123], [1.173, 2.847, 13.545], [1.363, 6.406, 8.451], [2.553, 5.654, 10.81], [7.486, 5.762, 8.685], [6.693, 7.176, 8.572], [5.198, 10.013, 6.048], [8.242, 0.349, 9.891], [8.448, 8.192, 6.484], [7.743, 5.617, 10.276], [9.161, 7.883, 11.312], [10.499, 6.681, 6.083], [5.989, 3.708, 5.361], [3.38, 2.83, 10.593], [1.155, 7.874, 10.479], [3.377, 1.341, 7.301], [0.534, 6.947, 12.846], [1.363, 6.176, 6.823], [0.234, 0.619, 11.77], [5.959, 2.256, 6.111], [5.422, 9.663, 12.526], [1.162, 3.162, 7.187], [6.44, 9.789, 7.069], [2.982, 9.26, 14.08], [1.299, 6.317, 10.042], [0.616, 9.63, 12.29], [8.837, 1.728, 7.331], [5.156, 6.067, 5.991], [8.263, 9.516, 8.887], [6.666, 4.734, 7.731], [5.213, 7.354, 9.189], [10.396, 5.512, 12.365], [4.788, 8.552, 5.444], [5.103, 1.84, 12.313], [4.913, 5.976, 9.995], [4.737, 2.256, 7.211], [6.878, 0.557, 10.79], [1.644, 3.34, 8.742], [6.424, 5.077, 6.137], [6.145, 0.6, 12.25], [9.327, 0.343, 11.067], [7.084, 0.789, 13.605], [0.566, 4.246, 13.057], [8.926, 6.031, 8.001], [8.643, 1.626, 8.939], [3.774, 10.405, 6.717], [3.95, 2.944, 12.088], [8.1, 6.636, 11.52], [4.245, 7.67, 7.948], [7.83, 5.786, 5.636], [5.179, 8.56, 10.248], [1.404, 4.589, 6.5], [7.708, 9.402, 19.182], [0.222, 8.151, 11.774], [8.938, 6.659, 6.491], [8.978, 0.225, 6.719], [2.723, 2.664, 13.108], [2.813, 1.052, 8.798], [0.09, 5.451, 10.723], [2.194, 2.175, 9.753], [1.154, 1.39, 10.685], [4.045, 5.798, 11.369], [6.776, 7.383, 12.051], [8.029, 9.513, 7.277], [4.105, 7.347, 22.701], [9.444, 2.226, 26.648], [4.196, 10.06, 25.547], [0.697, 8.621, 27.071], [5.945, 2.225, 26.648], [5.428, 4.136, 16.94], [9.444, 7.476, 26.647], [4.407, 10.052, 23.358], [2.446, 8.943, 25.254], [7.694, 10.063, 25.55], [2.446, 7.472, 26.644], [4.184, 4.974, 23.446], [0.692, 6.18, 27.014], [0.695, 4.809, 25.545], [9.407, 6.09, 22.98], [7.69, 6.182, 27.02], [2.589, 2.087, 23.183], [0.778, 8.512, 17.87], [7.696, 3.375, 27.074], [2.146, 3.804, 22.085], [5.945, 3.695, 25.259], [2.581, 10.567, 18.68], [7.696, 8.624, 27.075], [4.194, 8.621, 27.073], [7.694, 4.812, 25.548], [1.294, 7.679, 22.587], [2.57, 4.598, 19.306], [5.979, 1.122, 22.879], [7.696, 10.4, 23.443], [2.445, 3.693, 25.253], [4.193, 3.372, 27.073], [7.744, 8.914, 21.27], [7.69, 0.933, 27.023], [9.433, 0.973, 25.063], [6.18, 5.038, 21.053], [4.455, 2.304, 23.465], [0.698, 3.371, 27.072], [2.441, 0.968, 25.062], [2.55, 5.904, 22.663], [6.5, 7.851, 22.523], [1.068, 9.355, 20.553], [3.888, 1.073, 20.016], [0.664, 5.212, 23.421], [7.966, 1.597, 19.236], [0.024, 6.837, 19.92], [0.696, 10.059, 25.546], [9.444, 8.947, 25.259], [5.94, 0.972, 25.063], [0.692, 0.93, 27.016], [4.195, 4.81, 25.546], [2.442, 6.218, 25.061], [7.629, 2.261, 22.291], [1.149, 2.828, 15.156], [5.945, 7.473, 26.647], [5.939, 6.222, 25.061], [5.826, 6.034, 22.934], [0.547, 10.171, 23.326], [2.885, 5.863, 20.735], [4.196, 0.93, 27.018], [7.502, 10.814, 16.613], [5.946, 8.946, 25.259], [3.556, 8.206, 16.474], [9.433, 6.222, 25.062], [6.877, 3.153, 20.326], [9.267, 1.127, 22.795], [9.445, 3.697, 25.259], [2.445, 2.223, 26.646], [10.004, 2.579, 18.923], [4.195, 6.179, 27.017], [9.334, 10.162, 21.4], [7.66, 5.267, 23.447], [2.354, 0.475, 16.069], [2.192, 2.206, 16.401], [9.541, 3.525, 17.177], [5.088, 10.402, 15.35], [2.645, 1.108, 21.552], [3.567, 6.357, 16.316], [2.35, 5.899, 15.416], [0.336, 8.976, 22.11], [7.16, 10.777, 18.413], [0.736, 3.878, 19.933], [4.714, 8.908, 22.063], [1.384, 5.725, 17.99], [5.926, 3.246, 18.6], [10.02, 2.127, 21.016], [0.204, 6.86, 18.333], [3.86, 5.275, 17.804], [8.414, 4.758, 17.548], [5.528, 10.887, 18.663], [8.475, 4.097, 19.288], [3.669, 2.972, 16.4], [9.241, 6.295, 17.46], [-0.107, 0.551, 18.632], [0.345, 3.551, 21.746], [1.36, 2.583, 17.794], [0.377, 2.449, 23.227], [4.949, 5.73, 15.591], [9.481, 4.576, 21.678], [3.708, 9.364, 20.884], [5.423, 1.97, 21.03], [7.366, 4.513, 16.264], [8.79, 5.627, 12.604], [3.385, 2.83, 19.44], [5.422, 7.533, 19.995], [6.078, 10.067, 21.417], [3.442, 9.66, 15.524], [7.994, 7.048, 20.384], [6.036, 2.404, 15.648], [1.078, 9.889, 18.899], [9.302, 8.001, 22.452], [0.243, 1.618, 13.041], [6.537, 6.375, 19.812], [6.492, 0.882, 15.291], [6.618, 5.73, 18.227]]}, "notes_on_the_results": {"note": "This is one small cell. Its step scatters from cell to cell by 0.6 to 1.2 V, depending on the layer, so only the mean of many is a prediction. A state's shares are as the DFT code divides it among the atoms, and another division would give other shares. In 27 of the 111 cells in the mean, cutting 3 bonds or fewer would part the two films. The other 84 have a mean shift of −0.61 ± 0.08 V."}, "run_times": ["melt and quench of 2 cells with the learned potential PET-MAD, 64 runs (186 atoms): 2,496 to 8,073 s each on 4 vCPUs (AMD EPYC, Intel Xeon).", "r²SCAN relaxation, 127 runs (186 atoms): 136 to 1,476 s each on 16 vCPUs (AMD EPYC, Intel Xeon).", "HSE06 single point, 4 runs (186 atoms): 783 to 1,793 s each on 16 vCPUs (AMD EPYC, Intel Xeon)."]}